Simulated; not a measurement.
{"formula": "MgSc2SnO6", "space_group": "R3", "property": "piezoelectric response", "method": {"name": "r²SCAN, from the Berry phases and stresses of strained cells, the Born charges and the vibrations at Γ, at 0 K", "program": "dft", "known_error": "In our tests of r²SCAN on three crystals like wurtzite, d₃₃ was 2 to 20% from the measured one, and a soft crystal's coefficients, or those whose electrons' and atoms' parts largely cancel, can be much further off."}, "notes": ["The coefficients are the independent ones of one domain, in Voigt's notation, with x along a and y in the plane of a and b. e is for a held strain, and d for a free crystal. Both change sign in the inverted crystal.", "The values leave out spin–orbit coupling.", "The remaining notes are on the crystal's structure and ground state.", "The gap in r²SCAN is typically 20 to 30% too narrow, by our tests."], "caution": "Some of these results are doubtful; see the notes after them.", "values": {"largest_longitudinal_e_C_per_m2": 0.35, "largest_longitudinal_d_pC_per_N": 1.0, "largest_shear_d_pC_per_N": 2.4, "size_of_hydrostatic_d_pC_per_N": 2.0, "largest_longitudinal_g_mV_m_per_N": 8.4, "largest_thickness_coupling_k2_percent": 0.4, "largest_shear_thickness_coupling_k2_percent": 0.3, "largest_clamped_film_e31f_C_per_m2": 0.35, "largest_harvesting_figure_GPa": 0.97, "e_C_per_m2": {"e11": -0.02, "e14": 0.1, "e15": 0.13, "e22": 0.11, "e31": -0.32, "e33": -0.35}, "d_pC_per_N": {"d11": -0.2, "d14": 1.2, "d15": 1.8, "d22": 0.8, "d31": -0.5, "d33": -1.0}, "elastic_constants_GPa": {"C11": 306, "C12": 141, "C13": 104, "C33": 254, "C44": 84.1, "C14": 10.8, "C15": -1.8}}, "structure": {"cell": {"a": 5.295, "c": 14.203}, "sites": [["Mg", "3a", 0, 0, 0], ["Sc", "3a", 0, 0, 0.2128], ["Sc", "3a", 0, 0, 0.7119], ["Sn", "3a", 0, 0, 0.5037], ["O", "9b", 0.0024, 0.704, 0.6043], ["O", "9b", 0.009, 0.3074, 0.1055]], "relaxed_in": "r²SCAN", "starting_structure": "a calculated one from the Alexandria database"}, "ground_state": {"method": "r²SCAN", "program": "dft", "energy_above_hull_meV_per_atom": 41, "magnetic_order": "none"}, "notes_on_the_results": {"notes": ["The longitudinal e is largest in size along c, at −0.35 C/m². Of that, +0.17 comes from the electrons with the atoms held, and −0.52 from the atoms' shifts, to which the vibration at 275 cm⁻¹ (59% Sc and 31% Mg, by kinetic energy) gives −0.41.", "A plate's most nearly longitudinal thickness vibration has a coupling k² of up to 0.4%, with the plate's normal along c. Along it, the static permittivity with the cell held is 14.9, and the stiffness against stretching is 254 GPa. A shear thickness vibration's k² is up to 0.3%, with the normal along (x, y, z) = (0.56, 0.82, 0.11). Its motion is along (x, y, z) = (−0.65, 0.36, 0.66), with an e of 0.17 C/m² in size and a stiffness at zero field of 72.6 GPa. The static permittivity along that normal is 13.6.", "In a film that its substrate holds in the plane, the transverse coefficient e₃₁,f, which is the charge on its faces for a stretch in the plane, is up to 0.35 C/m² in size, with the film's normal along (x, y, z) = (−0.58, −0.58, 0.58). With that normal, e₃₁,f is −0.35 C/m² for a stretch along (x, y, z) = (−0.13, 0.77, 0.63), against −0.13 for one across that. Of the −0.35, +0.06 comes from the electrons with the atoms held, and −0.41 from the atoms' shifts. The harvesting figure e₃₁,f²/ε is up to 0.97 GPa, with the normal along (x, y, z) = (−0.58, −0.58, 0.57), where the film's relative permittivity is 14.0.", "In size, the largest longitudinal d is 1.0 pC/N, along (x, y, z) = (0.06, 0.95, 0.29). The largest voltage coefficient g of a plate with electrodes on its faces, which is d over the free crystal's permittivity, both along its normal, is 8.4 mV m/N, along (x, y, z) = (0.07, 0.96, 0.28). The largest shear coefficient of any cut is 2.4 pC/N in size, with the field along (x, y, z) = (0.58, 0.81, 0.10), and the shear in a plane that contains the field. The hydrostatic coefficient, which is the polarisation that an equal pressure on all sides gives, is 2.0 pC/N in size. For a field along the polar axis, in whichever sense gives the larger result, the least of the three principal strain coefficients is 0.5 pC/N. That is no further from zero than its error of 0.8 pC/N, so its sign isn't settled."]}, "run_times": {"this_property": ["r²SCAN DFPT Γ-point phonons, permittivity and Born charges with their ground state (10 atoms, 98 k-points, further k-points of its own for the field's response): 18 s on 16 vCPUs (Intel Xeon).", "r²SCAN single point with Berry-phase polarisation, 5 runs (10 atoms, 5×5×5 k-mesh): 5 to 9 s each on 4 vCPUs (AMD EPYC), summing to 40 s.", "Together these used 7.5 vCPU-minutes."]}}